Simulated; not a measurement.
{"formula": "LaScO3", "space_group": "Pnma", "property": "relaxed structure and ground state", "method": {"name": "PBEsol", "program": "VASP 6.6.1", "in_general": "The crystal is relaxed with density functional theory in VASP, a plane-wave PAW code, using PBEsol, a GGA functional, with spin. DFT starts from a learned potential's guess (PET-MAD or PET-OMat) where that lies near the starting structure, and from the starting structure too where the guess goes far. A few collinear magnetic orders are tried wherever a moment survives, and the relaxation keeps the starting symmetry unless such an order lowers it. All this is at 0 K, for perfectly ordered crystals, without zero-point energy, spin–orbit coupling, a Hubbard U or long-range dispersion forces. VASP gives the energies, forces and stresses, and our own optimiser moves the atoms and the cell, with the stress corrected for the finite cutoff."}, "values": {"volume_Å3_per_atom": 13.06, "density_g_per_cm3": 5.9, "formation_energy_eV_per_atom": -3.618, "band_gap_eV": 3.93, "least_direct_gap_eV": 3.93, "magnetic_order": "none"}, "structure": {"cell": {"a": 5.763, "b": 8.04, "c": 5.638}, "sites": [["La", "4c", 0.0458, 0.25, 0.4883], ["Sc", "4a", 0, 0, 0], ["O", "4c", 0.4662, 0.25, 0.6003], ["O", "8d", 0.2038, 0.5535, 0.704]], "relaxed_in": "PBEsol", "starting_structure": "a measured one from the Crystallography Open Database", "before_relaxation": {"space_group": "Pnma", "cell": {"a": 5.791, "b": 8.095, "c": 5.68}, "sites": [["La", "4c", 0.0428, 0.25, 0.49], ["Sc", "4a", 0, 0, 0], ["O", "4c", 0.4723, 0.25, 0.5968], ["O", "8d", 0.2042, 0.5521, 0.7073]]}}, "measured": ["Measured at an unlisted temperature: a = 5.791 Å, b = 8.095 Å and c = 5.680 Å (Liferovich and Mitchell, Journal of Solid State Chemistry 177, 2188, 2004; COD 1532823). The relaxed volume is 1.9% smaller. In the measured cell, the relaxed fractional coordinates put every atom within 0.05 Å of its measured place."], "notes_on_the_results": {"notes": ["Relaxed LaScO₃: space group Pnma, 20 atoms in the primitive cell, 13.06 Å³ per atom, 5.90 g/cm³", "Neighbours: La has 8 O at 2.36 to 2.87 Å [2 more O at 3.35 to 3.40 Å]. Sc has 6 O (2 at 2.09 and 4 at 2.10 Å) [ScO₆ octahedron]. O1 has 2 Sc at 2.10 Å (147° apart) and 2 La at 2.36 and 2.50 Å. O2 has 2 Sc at 2.09 and 2.10 Å (149° apart) and 3 La (1 at 2.40, 1 at 2.67 and 1 at 2.87 Å). The shortest La–Sc distance is 3.30 Å and La–La 3.94 Å.", "Formation energy: −3.618 eV per atom, from double hcp La (space group P6_3/mmc), hcp Sc (space group P6_3/mmc) and O₂ molecules.", "Magnetism: no moments survive from a start with parallel spins.", "Band gap (PBEsol): 3.93 eV, direct, at Γ."]}, "run_times": {"this_calculation": ["VASP, PBEsol single point, 2 runs (20 atoms): 2.1 min (90 k-points) and 2.1 min (24 k-points, spin-polarised, light settings) on 32 vCPUs (AMD EPYC).", "The learned potential PET-OMat, finite-difference Hessian to precondition DFT's relaxation (20 atoms): 13 s on 4 vCPUs (AMD EPYC).", "VASP, PBEsol relaxation (20 atoms, 24 k-points, 3 steps): 3.1 min on 32 vCPUs (AMD EPYC).", "VASP, PBEsol single point with band energies (20 atoms, 36 k-points, bands at 106 k-points): 9.9 min on 32 vCPUs (AMD EPYC).", "Together these used 9.2 vCPU-hours."]}}